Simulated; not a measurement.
{"material": "amorphous SiO₂/largely crystalline HfO₂ with an oxide layer of 75% Tl and 25% Sc", "family": "dipole layers between amorphous silica and largely crystalline hafnia", "design": {"dopant": "Sc", "codopant": "Tl", "share": 75}, "added_cations_1e14_per_cm2": {"Sc": 1.81, "Tl": 5.44}, "method": "Learned potentials made this structure. NEP89 quenched the two films, and PET-MAD relaxed them, and then, with every mass set to 25 u, melted the middle of the stack at 5000 K, held it at 3200 K for 4.5 ps, cooled it to 1400 K in 9 ps and then to 100 K, and relaxed it. r²SCAN at 500 eV (PAW, Γ point, dipole correction) then relaxed it for up to 12 steps, towards 0.12 eV/Å. Atoms tagged 0 stayed where the potentials put them, and those tagged 2 moved as one body. The undoped stacks' and crystalline oxides' values were calculated beforehand in the DFT code, with the same PAW files. A threshold shift is the vacuum step of a blank, which is the same stack with a layer of HfO₂, less this stack's.", "check_against_measurements": "This method missed its check: for six elements, differences between mean shifts were 0.32 V off, where 0.25 was allowed and predicting no change gives 0.44. That supports a large change's direction, and not its size. The other quantities are unchecked. Measured with Sc alone, in other stacks: −0.05 V for a whole film of its oxide, with fixed charge taken out (Adachi et al., ECS Transactions 11(4), 157, 2007). No measured shift was compared for Tl.", "limits": "There is no silicon channel, gate metal or fixed charge, and the layer was put at the interface by hand. The potentials have no explicit long-range electrostatics. PET-MAD's energies favour large dipoles more than r²SCAN's do, so it probably exaggerates differences between layers. The slab's free faces can set its gap. The melt's height is fixed by an assumed volume for each oxide, which the added thickness mostly repeats.", "note": "This is one small glass. Its step scatters from glass to glass by 0.6 to 1.2 V, depending on the layer, so only the mean of many is a prediction. A state's shares are as the DFT code divides it among the atoms, and another division would give other shares.", "zero_of_the_shifts": "The blank only adds HfO₂ to HfO₂, which should shift nothing, yet its vacuum step lies 0.26 ± 0.05 V from that of the stack with no layer, for an unknown cause. So the zero of these shifts is unsure by about that much, and those from the blank were mostly more negative than the measured ones.", "threshold_shift_of_all_cells_V": {"mean": -1.043, "standard_error": 0.072, "cells": 125, "mean_from_the_stack_with_no_layer": -0.776}, "r2SCAN": {"vacuum_step_hafnia_less_silica_eV": -0.812, "slab_gap_eV": 3.04, "highest_filled_state_shares": {"Si": 0.02, "O": 0.6, "Hf": 0.01, "Sc": 0.01, "Tl": 0.36}, "lowest_empty_state_shares": {"Si": 0.02, "O": 0.33, "Hf": 0.05, "Sc": 0.0, "Tl": 0.61}, "threshold_shift_V": -0.728, "largest_force_left_eV_per_angstrom": 0.105, "dopants": {"Sc": {"effective_coordination_number": 5.75, "oxygen_bond_angstrom": 2.121, "share_of_its_oxygens_on_Si": 0.1, "share_of_its_oxygens_on_Hf": 0.9}, "Tl": {"effective_coordination_number": 4.04, "oxygen_bond_angstrom": 2.682, "share_of_its_oxygens_on_Si": 0.67, "share_of_its_oxygens_on_Hf": 0.46}}, "Si_O_Si_bridges": 43, "oxygens_on_one_Si": 10, "O_O_bonds": 0}, "structure_from_the_learned_potentials": {"cell_angstrom": [10.5, 10.5, 29.0], "elements": "Si O Si O O O O Si Si Si O Si Si O O O O O Si O O O Si Si O O Si O O Si Si O Si O O O O O Si O O Si O O O O O Si Si O O O O Si Si O O O O O O Si Si O O O O Si O Si O O O Hf Hf O Hf Hf O Hf Hf O O O O O O O O O Hf Hf Hf O O O O O O O Hf Hf Hf Hf O O O O Hf O O O Hf O O Hf O O O O O Hf O O O O O Hf O O O O Hf O Hf Hf Hf Hf O O O O O Hf Sc Tl O Sc Tl Tl Tl Tl O O Tl O O O", "tags": "11111001000011011001110101010110000100111000010100101100000111001011101122211121121121111122211112121112121211111212221211212212111211111211122111111111111111", "positions_angstrom": [[6.434, 7.113, 9.527], [10.37, 1.187, 12.086], [1.839, 4.22, 10.585], [3.839, 1.935, 12.49], [7.213, 0.513, 9.68], [4.228, 0.771, 5.958], [3.615, 0.023, 8.312], [10.239, 6.135, 10.038], [8.544, 1.323, 6.073], [1.654, 8.799, 6.578], [7.317, 7.693, 6.055], [6.32, 3.353, 6.11], [7.484, 7.832, 12.311], [7.588, 3.167, 9.826], [10.498, 6.438, 8.499], [6.408, 7.521, 13.416], [10.056, 7.547, 10.768], [3.289, 8.769, 6.409], [4.272, 9.977, 6.927], [6.161, 8.715, 9.491], [5.774, 0.176, 17.855], [1.1, 7.398, 13.276], [1.027, 1.058, 5.789], [6.12, 3.072, 9.164], [3.034, 5.487, 7.974], [5.104, 2.302, 10.162], [7.544, 6.204, 6.697], [1.113, 5.655, 10.718], [8.376, 9.32, 7.938], [5.172, 1.584, 11.627], [8.057, 4.12, 11.089], [3.107, 3.1, 7.084], [0.102, 6.146, 6.919], [7.594, 2.522, 5.525], [7.888, 10.376, 5.658], [9.064, 3.576, 12.265], [9.104, 5.886, 6.39], [1.35, 9.315, 8.119], [3.39, 1.326, 13.944], [9.76, 10.459, 9.836], [9.035, 5.138, 10.259], [2.081, 4.222, 7.619], [1.308, 1.248, 7.394], [0.946, 4.78, 6.612], [2.177, 1.953, 5.011], [1.476, 3.404, 11.888], [8.712, 1.345, 7.718], [6.458, 9.894, 10.553], [7.343, 9.203, 6.658], [6.665, 4.953, 6.117], [6.506, 1.698, 12.474], [1.139, 9.95, 5.531], [5.066, 10.459, 11.161], [4.126, 5.33, 9.192], [8.544, 0.18, 8.842], [5.803, 9.532, 7.049], [6.145, 2.661, 7.588], [0.892, 7.412, 6.269], [7.179, 6.339, 8.276], [6.734, 4.618, 11.817], [1.478, 3.672, 9.059], [0.363, 0.188, 10.969], [2.012, 0.276, 8.506], [4.918, 3.121, 5.273], [3.414, 4.646, 10.477], [10.025, 1.533, 5.429], [1.708, 0.561, 10.08], [10.457, 7.963, 12.276], [5.437, 4.508, 8.891], [3.613, 2.255, 5.784], [4.817, 6.738, 9.619], [7.418, 9.384, 11.748], [1.966, 9.683, 22.14], [8.972, 8.011, 23.271], [0.233, 5.575, 21.662], [9.398, 9.656, 19.276], [9.017, 2.601, 20.992], [9.183, 2.346, 16.842], [8.982, 4.585, 22.168], [3.834, 4.334, 18.529], [5.596, 7.258, 19.181], [7.223, 6.766, 23.399], [3.266, 8.458, 15.899], [7.111, 1.08, 20.792], [5.47, 1.619, 22.845], [2.107, 5.762, 18.03], [8.53, 0.297, 17.035], [3.869, 8.558, 19.302], [5.556, 5.388, 18.071], [4.643, 1.376, 14.969], [3.713, 0.284, 22.678], [7.214, 0.283, 22.689], [5.47, 8.02, 23.264], [3.288, 0.8, 17.247], [3.712, 3.786, 20.585], [0.429, 1.13, 17.225], [5.514, 8.028, 17.36], [3.725, 9.206, 23.981], [9.354, 7.743, 17.503], [8.973, 1.615, 22.861], [0.063, 2.708, 13.199], [7.586, 0.19, 18.857], [1.945, 8.811, 14.516], [3.733, 5.578, 21.661], [2.001, 3.12, 18.777], [1.972, 1.619, 22.843], [7.386, 6.143, 19.66], [1.961, 7.112, 21.464], [2.027, 2.263, 16.672], [3.672, 1.342, 20.899], [8.68, 2.032, 19.037], [3.814, 6.131, 19.737], [1.974, 2.601, 21.04], [5.483, 4.592, 22.158], [7.116, 2.746, 16.869], [0.212, 0.281, 22.688], [5.463, 7.112, 21.458], [3.722, 6.764, 23.401], [2.035, 2.109, 14.545], [0.218, 9.201, 23.989], [8.997, 7.8, 12.994], [10.319, 9.665, 17.349], [7.212, 9.204, 23.989], [1.53, 8.869, 18.187], [1.982, 4.589, 22.159], [0.223, 6.76, 23.408], [7.222, 3.68, 20.592], [7.238, 5.576, 21.66], [0.185, 6.391, 19.675], [5.329, 2.864, 18.903], [0.368, 9.317, 15.442], [5.471, 9.684, 22.129], [4.037, 9.455, 17.522], [0.272, 1.381, 20.931], [0.488, 4.571, 18.43], [8.838, 7.721, 19.422], [5.417, 2.651, 21.057], [1.969, 8.015, 23.269], [0.527, 3.662, 16.63], [9.023, 4.387, 17.892], [0.156, 3.847, 20.393], [8.975, 7.108, 21.463], [8.966, 9.679, 22.143], [2.117, 7.379, 19.312], [5.202, 1.907, 16.912], [3.251, 8.607, 11.017], [3.739, 3.453, 16.736], [7.107, 4.062, 18.497], [9.038, 6.327, 15.583], [6.982, 10.485, 14.345], [5.142, 6.451, 15.648], [4.784, 5.735, 12.595], [7.055, 8.728, 19.484], [9.431, 2.398, 14.844], [6.904, 3.512, 14.027], [2.874, 10.299, 13.638], [0.654, 9.404, 11.919], [7.254, 6.98, 10.911]]}, "structure_after_r2SCAN": {"cell_angstrom": [10.5, 10.5, 29.0], "elements": "Si O Si O O O O Si Si Si O Si Si O O O O O Si O O O Si Si O O Si O O Si Si O Si O O O O O Si O O Si O O O O O Si Si O O O O Si Si O O O O O O Si Si O O O O Si O Si O O O Hf Hf O Hf Hf O Hf Hf O O O O O O O O O Hf Hf Hf O O O O O O O Hf Hf Hf Hf O O O O Hf O O O Hf O O Hf O O O O O Hf O O O O O Hf O O O O Hf O Hf Hf Hf Hf O O O O O Hf Sc Tl O Sc Tl Tl Tl Tl O O Tl O O O", "tags": "11111001000011011001110101010110000100111000010100101100000111001011101122211121121121111122211112121112121211111212221211212212111211111211122111111111111111", "positions_angstrom": [[6.419, 7.124, 9.519], [10.313, 1.243, 12.047], [1.81, 4.236, 10.57], [3.749, 2.014, 12.399], [7.207, 0.512, 9.674], [4.228, 0.771, 5.958], [3.615, 0.023, 8.312], [10.232, 6.157, 10.035], [8.544, 1.323, 6.073], [1.654, 8.799, 6.578], [7.317, 7.693, 6.055], [6.32, 3.353, 6.11], [7.403, 7.853, 12.304], [7.602, 3.164, 9.776], [10.498, 6.438, 8.499], [6.343, 7.48, 13.404], [10.035, 7.569, 10.757], [3.289, 8.769, 6.409], [4.272, 9.977, 6.927], [6.125, 8.724, 9.48], [5.525, 0.371, 17.761], [0.995, 7.425, 13.298], [1.027, 1.058, 5.789], [6.116, 3.09, 9.15], [3.034, 5.487, 7.974], [5.087, 2.317, 10.121], [7.544, 6.204, 6.697], [1.114, 5.689, 10.707], [8.376, 9.32, 7.938], [5.102, 1.614, 11.591], [8.023, 4.153, 11.027], [3.107, 3.1, 7.084], [0.102, 6.146, 6.919], [7.594, 2.522, 5.525], [7.888, 10.376, 5.658], [8.985, 3.643, 12.244], [9.104, 5.886, 6.39], [1.35, 9.315, 8.119], [3.249, 1.45, 13.856], [9.755, 10.448, 9.833], [9.024, 5.158, 10.217], [2.081, 4.222, 7.619], [1.308, 1.248, 7.394], [0.946, 4.78, 6.612], [2.177, 1.953, 5.011], [1.39, 3.434, 11.863], [8.712, 1.345, 7.718], [6.403, 9.917, 10.531], [7.343, 9.203, 6.658], [6.665, 4.953, 6.117], [6.421, 1.729, 12.46], [1.139, 9.95, 5.531], [5.004, 10.495, 11.117], [4.12, 5.328, 9.194], [8.544, 0.18, 8.842], [5.803, 9.532, 7.049], [6.145, 2.661, 7.588], [0.892, 7.412, 6.269], [7.179, 6.339, 8.276], [6.647, 4.644, 11.65], [1.458, 3.68, 9.049], [0.343, 0.22, 10.97], [2.012, 0.276, 8.506], [4.918, 3.121, 5.273], [3.394, 4.634, 10.464], [10.025, 1.533, 5.429], [1.698, 0.563, 10.083], [10.382, 7.991, 12.269], [5.427, 4.518, 8.862], [3.613, 2.255, 5.784], [4.807, 6.734, 9.622], [7.304, 9.407, 11.769], [1.7, 9.89, 22.014], [8.706, 8.219, 23.144], [-0.033, 5.782, 21.536], [9.148, 9.836, 19.177], [8.762, 2.813, 20.873], [8.951, 2.52, 16.747], [8.716, 4.793, 22.042], [3.578, 4.521, 18.418], [5.335, 7.449, 19.057], [6.957, 6.974, 23.272], [2.98, 8.643, 15.843], [6.841, 1.275, 20.666], [5.205, 1.826, 22.719], [1.846, 5.963, 17.892], [8.28, 0.481, 16.94], [3.612, 8.749, 19.199], [5.292, 5.573, 17.954], [4.488, 1.529, 14.886], [3.448, 0.491, 22.551], [6.949, 0.49, 22.563], [5.204, 8.227, 23.138], [3.047, 0.995, 17.132], [3.447, 3.985, 20.474], [0.184, 1.32, 17.16], [5.243, 8.216, 17.24], [3.459, 9.413, 23.854], [9.097, 7.944, 17.371], [8.707, 1.823, 22.735], [-0.023, 2.759, 13.177], [7.324, 0.372, 18.76], [1.714, 8.989, 14.431], [3.467, 5.785, 21.535], [1.746, 3.318, 18.652], [1.706, 1.827, 22.717], [7.128, 6.336, 19.533], [1.696, 7.32, 21.338], [1.783, 2.442, 16.585], [3.403, 1.545, 20.777], [8.419, 2.234, 18.928], [3.542, 6.324, 19.61], [1.709, 2.808, 20.923], [5.217, 4.799, 22.032], [6.873, 2.933, 16.764], [-0.054, 0.489, 22.562], [5.197, 7.319, 21.332], [3.457, 6.972, 23.275], [1.878, 2.231, 14.445], [-0.048, 9.409, 23.863], [8.918, 7.843, 12.969], [10.076, 9.855, 17.24], [6.946, 9.412, 23.863], [1.278, 9.08, 18.087], [1.716, 4.797, 22.033], [-0.043, 6.968, 23.281], [6.96, 3.883, 20.478], [6.972, 5.783, 21.534], [-0.076, 6.591, 19.546], [5.068, 3.057, 18.792], [0.138, 9.552, 15.322], [5.206, 9.892, 22.002], [3.789, 9.656, 17.437], [0.01, 1.588, 20.812], [0.231, 4.772, 18.297], [8.583, 7.913, 19.297], [5.155, 2.855, 20.937], [1.703, 8.222, 23.143], [0.284, 3.845, 16.5], [8.773, 4.581, 17.775], [-0.099, 4.053, 20.269], [8.71, 7.316, 21.336], [8.7, 9.886, 22.017], [1.851, 7.574, 19.186], [4.968, 2.099, 16.812], [3.218, 8.614, 11.03], [3.491, 3.635, 16.624], [6.86, 4.253, 18.384], [8.612, 6.494, 15.495], [6.929, 10.561, 14.349], [4.697, 6.609, 15.581], [4.72, 5.688, 12.564], [6.794, 8.916, 19.355], [9.236, 2.455, 14.758], [6.776, 3.595, 13.94], [2.74, 10.426, 13.56], [0.59, 9.441, 11.95], [7.249, 7.01, 10.896]]}, "run_times": ["melt and quench of 2 cells with the learned potential PET-MAD, 64 runs (158 atoms): 2,250 to 5,019 s each on 4 vCPUs (AMD EPYC, Intel Xeon).", "r²SCAN relaxation, 125 runs (158 atoms): 89 to 966 s each on 16 vCPUs (AMD EPYC, Intel Xeon).", "HSE06 single point, 4 runs (158 atoms): 521 to 695 s each on 16 vCPUs (AMD EPYC, Intel Xeon)."]}